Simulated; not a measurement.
{"step": "Si2Cl6* → SiCl2SiCl3* + Cl*", "covered_by": "Cl*, 12 in the cell, or 8.8 a nm²", "face": "C54-TiSi₂(111)", "about": "Part of a network of reactions for the thermal atomic layer deposition of TiSi2 on itself. The slab was cut from the crystal at rev-vdW-DF2's lattice (a = 4.805, b = 8.267, c = 8.541 Å), and is 6.9 Å thick, with its lowest 42% of atoms held and Si outermost. In rev-vdW-DF2 it had the lowest surface energy of 26 endings of 9 low-index faces that aren't polar, each in its smallest cell, at chemical potentials midway between those of the film's equilibria with its two neighbouring solids. In rev-vdW-DF2's tests of this slab with Cl, CO and an adatom, a finer k-mesh than the energies' moved an energy of adsorption by up to 0.01 eV (1.1%), a wider cell (where the site was the same) by 0.006 eV (0.5%), and more held layers by 0.04 eV (3.5%), where the percentages are of those energies' mean size. The film is taken to be this form of the crystal, though it may grow in another, or be amorphous.", "method": "Plane-wave PAW DFT in our DFT code. rev-vdW-DF2 made the structures and vibrations, from starts that learned potentials proposed, and r²SCAN+rVV10, optB88-vdW and RPBE are single points on those structures. optB88-vdW is close kin to rev-vdW-DF2, so their agreement shows little. RPBE has no dispersion, so it binds large fragments too weakly, to the slab and to each other. A star marks what is adsorbed. Energies are electronic, with no zero-point energy unless they say so. PET-MAD ran with D3 dispersion. The slab is Ti24Si48, with its lowest 30 atoms held, in a cell of 1.36 nm² by 27.5 Å, with a dipole correction. Its k-mesh is 2×2 shifted for structures and 3×3 for energies, which are extrapolated from a Gaussian smearing of 0.2 eV. Each energy had a search for lower electronic states. rev-vdW-DF2's also tested for a magnet, and the other methods have spin only where it found one. In a bond or a structure the slab's atoms are marked (s) and the layer's (l), and z is from the slab's highest atom under the layer alone. Atoms count as bonded within 1.22 times the sum of their covalent radii plus 0.1 Å, and hollows of different stacking aren't told apart. Wavenumbers are with the slab held still, so by the reduced mass the stretch of a bond to one of its atoms is too low, by up to about half where that atom is much the lighter. The layer is held still too, so the stretch of a heavy atom's bond to one of its light atoms can be several times too low. The layer's copies are spectators, and whatever the equation names is added to them. Every structure has that same count, which stay whole on the slab but are arranged anew, and its energy is taken against the layer alone, as its own search arranged it, which needn't be the lowest way. What is added can squeeze the spectators into the rest of a small cell, which can cost more than on a wide face at this coverage. Only a metal atom that is added, bare or in a complex, may bond to spectators, and not if one of its ligands is their like. Any other bond to one counts as another species, and so as another step. Whether such a layer would form, or last at a process's temperature, isn't tested here. Each reactant and product is at its lowest found, in a cell of its own with the whole layer. But Si2Cl6* was sought by landing the free molecule, so a lower form may lie behind a barrier. A path may pass through such a form, and the values still count from the given one.", "the_layer_alone_in_rev-vdW-DF2": {"copies_by_their_bonds": {"Cl to 1 Si and 1 Ti": 5, "Cl to 1 Si": 5, "Cl to 1 Si and 2 Ti": 2}, "it_rebuilds_the_face": "It moves atoms of the slab by up to about 1.8 Å."}, "search": "The learned potential PET-MAD began 18 scans and 40 guesses with the bonds half made, tried tops in 96 further arrangements of the spectators, and refined the lowest. DFT tried 1 of its lowest paths, and a lower one may exist. Moves between sites, of the spectators too, are taken to be faster than the step.", "known_errors": ["Against 15 barriers of small molecules on Ru, Rh, Ir and NiAl, derived from measurements (three are those of functionals that match molecular beams, one of them RPBE), the mean absolute error was 0.41 eV (46% of the mean size) in rev-vdW-DF2, 0.50 (55%) in r²SCAN+rVV10, 0.35 (39%) in optB88-vdW and 0.16 (18%) in RPBE. On average rev-vdW-DF2 put the 7 from the gas 0.56 eV (77%) too low, the 5 splittings on the surface 0.29 eV (31%) too low and the 3 recombinations 0.28 eV (22%) too high. In rev-vdW-DF2, 29 differences between them of over 0.2 eV (0.87 on average) were 58% off, and 86% had the right sign. So rev-vdW-DF2 missed our pass mark (0.2 eV and 25%, with differences under 50% off and 85% right in sign). RPBE met it. Trends between faces are barely tested. No measured case had a halogen, a precursor or a large ligand, or was on Mo or a silicide.", "That check is of clean faces. Among spectators only two values were checked, water's binding among O on Ru and CO's barrier to burning among O on Rh (with 0.44 of a layer, against the measured 0.5), and the mean absolute error was 0.18 eV (20% of the mean size) in rev-vdW-DF2, 0.33 (37%) in r²SCAN+rVV10, 0.18 (21%) in optB88-vdW and 0.27 (30%) in RPBE. These are too few for a pass.", "A lower arrangement may exist. A fragment that is no step's reactant has seldom had such a start.", "Of 161 random states and tops on covered faces, a search twice as long from another seed found one lower by over 0.1 eV for 29 (18%), by 1.12 eV at most, and only a higher one for 25. It found one for 1 of the 2 that had none.", "In 14 random cases with no spin in the narrower cells, VASP's r²SCAN+rVV10 gave the saddles' heights over their two ends within 0.008 eV of this program's on average (1.0% of their mean size), and 0.04 eV at worst."], "outcome": "The top is a saddle that was converged on DFT's forces, with a negative curvature along its mode. DFT relaxations from its two sides gave the structures before and after it. Those could stop at 0.05 eV/Å, so either may be a shelf and no true minimum.", "top_above_the_reactants_eV": {"covered": {"rev-vdW-DF2": 1.86, "r²SCAN+rVV10": 2.17, "optB88-vdW": 1.93, "RPBE": 3.07, "range": "1.21 eV, 54% of their mean size (0.31 eV without RPBE)"}, "clean": {"rev-vdW-DF2": 0.41, "r²SCAN+rVV10": 0.56, "optB88-vdW": 0.47, "RPBE": 0.89}}, "top_above_the_free_molecule_eV": {"covered": {"rev-vdW-DF2": 1.41, "r²SCAN+rVV10": 1.68, "optB88-vdW": 1.28, "RPBE": 3.45, "range": "2.17 eV, 111% of their mean size (0.40 eV without RPBE)", "signs": "agree"}, "clean": {"rev-vdW-DF2": -0.08, "r²SCAN+rVV10": 0.06, "optB88-vdW": -0.18, "RPBE": 1.27}}, "rise_of_the_top_from_the_clean_face_eV": {"rev-vdW-DF2": 1.48, "r²SCAN+rVV10": 1.62, "optB88-vdW": 1.45, "RPBE": 2.18, "range": "0.73 eV, 43% of their mean size (0.17 eV without RPBE)", "signs": "agree"}, "rates": {"about": "By transition-state theory, at kT/h over the highest in free energy of the top and the two sides, with no tunnelling, diffusion or count of equivalent paths. Where two fragments meet, a constant is per site, and is to be multiplied by both coverages. The adsorbate's atoms vibrate harmonically on a rigid slab, with imaginary modes and those under 50 cm⁻¹ raised to that, which understates the entropy of what is loosely bound. They leave out the layer's own vibrations and the entropy of its arrangements. The products apart have no energy here, so no rise to them is counted.", "°C": [200, 300, 400], "forward": {"rev-vdW-DF2_zero_point_change_to_the_top_eV": -0.03, "rev-vdW-DF2_prefactor_over_the_top_at_300_°C_per_s": "1.8e+12", "log10_rate_constant_per_s": {"rev-vdW-DF2": [-7.3, -3.8, -1.4], "r²SCAN+rVV10": [-10.5, -6.5, -3.7], "optB88-vdW": [-8.0, -4.4, -1.9], "RPBE": [-20.1, -14.4, -10.4], "range": [12.8, 10.6, 9.0], "range_without_RPBE": [3.2, 2.7, 2.3]}}, "from_the_gas": {"about": "Of an ideal gas that is trapped at every collision, and then either leaves or takes this step, on 15 sites a nm². It assumes a free way to where the path begins, which may be a ready hole in the layer, so the real chance may be orders of magnitude lower.", "collisions_per_site_and_s_at_10_Pa": [4900.0, 4500.0, 4100.0], "log10_chance_per_collision_if_the_way_in_is_free": {"rev-vdW-DF2": [-20.1, -17.3, -15.3], "r²SCAN+rVV10": [-23.0, -19.7, -17.3], "optB88-vdW": [-18.7, -16.1, -14.3], "RPBE": [-41.9, -35.3, -30.6], "range": [23.2, 19.2, 16.3], "range_without_RPBE": [4.3, 3.6, 3.0]}}}, "in_rev-vdW-DF2": {"apart": {"Si2Cl6*": "it lies clear of the slab"}, "along_the_path": {"before": {"eV_against_the_top_on_the_structures_mesh": -1.91, "parting_Si5–Cl8_Å": 2.05, "bonded": "it lies clear of the slab"}, "top": {"eV_against_the_top_on_the_structures_mesh": 0.0, "parting_Si5–Cl8_Å": 2.58, "bonded": "Cl to 1 Si and 1 Ti"}, "after": {"eV_against_the_top_on_the_structures_mesh": -0.59, "parting_Si5–Cl8_Å": 3.25, "bonded": "Si to 1 Si; Cl to 1 Si and 1 Ti"}}, "at_the_top": {"bonds_to_the_slab_Å": {"Cl8–Si(s)": [2.58], "Cl8–Ti(s)": [2.72]}, "own_bonds_Å": {"Cl1–Si2": 2.05, "Si2–Cl3": 2.05, "Si2–Cl4": 2.05, "Si2–Si5": 2.39, "Si5–Cl6": 2.1, "Si5–Cl7": 2.08, "Si5–Cl8": 2.58}, "bader_charge_e": -0.38, "bader_charges_e": {"Cl1": -0.71, "Si2": 2.13, "Cl3": -0.71, "Cl4": -0.71, "Si5": 1.57, "Cl6": -0.69, "Cl7": -0.69, "Cl8": -0.57}, "work_function_eV": {"the_layer_alone": 5.39, "with_it": 5.56}, "wavenumbers_cm-1": "139i 28 31 39 49 53 66 86 98 108 125 133 144 170 182 186 196 209 336 436 506 528 562 570", "to_the_nearest_spectators_Å": ["Cl8–Cl(l) 3.06", "Cl8–Cl(l) 3.09", "Cl7–Cl(l) 3.25"], "structure_Å": "Cl1 0.00 0.00 3.84; Si2 -2.03 -0.26 3.83; Cl3 -2.47 -2.18 3.27; Cl4 -2.76 0.02 5.72; Si5 -3.04 1.46 2.51; Cl6 -5.08 1.09 2.78; Cl7 -2.52 3.11 3.67; Cl8 -1.26 2.02 0.74; Ti(s) -2.02 3.32 -1.52; Si(s) 0.02 1.83 -1.49; Cl(l) -0.36 -0.88 0.33; Cl(l) -2.28 4.90 0.29; Cl(l) -4.86 4.45 1.85"}}, "notes": ["The two faces' tops are bound in unlike ways, so their difference includes a change of path.", "In RPBE the reactant lies above the free molecule at this structure, so barriers and rates from that state mean little there."], "notes_on_the_results": {"doubts": ["Si2Cl6*, with the layer, moves an atom of the slab by about 1.9 Å, so it doesn't simply lie on the face as that was cut.", "The top, with the layer, moves an atom of the slab by about 2.16 Å, so it doesn't simply lie on the face as that was cut.", "The top is taken against the reactant's rearranged layer too."]}, "run_times": ["a search for a fragment's layers with the learned potential PET-MAD (96 atoms): 2,036 s on 16 vCPUs (AMD EPYC).", "anneals by molecular dynamics, and relaxations with a learned potential, and not DFT (84 atoms): 110 s on one shared H100.", "relaxations with a learned potential, and not DFT (84 atoms): 1 s on one shared H100.", "rev-vdW-DF2 relaxation of a slab in our DFT code, 5 runs (84 atoms): 70 to 115 s each on 16 vCPUs (AMD EPYC).", "rev-vdW-DF2 single point on a slab in our DFT code, with a search for lower electronic states, 6 runs (84 to 92 atoms): 32 to 583 s each on 16 vCPUs (AMD EPYC, Intel Xeon).", "a search for a fragment's poses with the learned potential PET-MAD (80 atoms): 564 s on 16 vCPUs (AMD EPYC).", "a search for a step's saddles with the learned potential PET-MAD, 2 runs (80 to 92 atoms): 1,390 to 2,821 s each on 16 vCPUs (AMD EPYC).", "a search for a fragment's poses among spectators with the learned potential PET-MAD (92 atoms): 771 s on 16 vCPUs (AMD EPYC).", "rev-vdW-DF2 search for a saddle and its ends in our DFT code, with the learned potential PET-MAD choosing the steps (92 atoms): 1,377 s on 16 vCPUs (Intel Xeon).", "r²SCAN+rVV10 single point on a slab in our DFT code, with a search for lower electronic states, 3 runs (84 to 92 atoms): 139 to 222 s each on 16 vCPUs (AMD EPYC, Intel Xeon).", "optB88-vdW single point on a slab in our DFT code, with a search for lower electronic states, 3 runs (84 to 92 atoms): 41 to 69 s each on 16 vCPUs (AMD EPYC).", "RPBE single point on a slab in our DFT code, with a search for lower electronic states, 3 runs (84 to 92 atoms): 43 to 80 s each on 16 vCPUs (AMD EPYC, Intel Xeon).", "rev-vdW-DF2 force constants of an adsorbate by finite differences in our DFT code, 2 runs (92 atoms): 341 to 684 s each on 16 vCPUs (AMD EPYC, Intel Xeon)."]}